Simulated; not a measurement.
{"formula": "Ni2PtSn", "space_group": "P4/mmm", "property": "Bader charges", "method": {"name": "r²SCAN, with Bader's analysis of the density", "program": "our DFT code", "known_error": "In our tests on over 100 crystals, our DFT code's and VASP's mean charges of an element differed by 0.01 e in the median, and by about 0.3 e at most, in perchlorates, where our DFT code's match a calculation with all the electrons."}, "notes": ["A Bader charge is not an oxidation state: in a salt it's usually smaller, and in an alloy it also counts how the atoms share the space.", "Our own script averages the atoms' charges, and gives any maximum of the density on a bond between two like atoms of a non-metal or metalloid to those atoms.", "Electrons between the atoms, as in an electride, count as an atom's unless the density has a maximum there.", "The values leave out spin–orbit coupling."], "values": {"mean_charges_e": {"Ni": 0.02, "Pt": -0.89, "Sn": 0.84}, "mean_basin_volumes_Å3": {"Ni": 11.4, "Pt": 18.3, "Sn": 14.4}}, "structure": {"cell": {"a": 3.866, "c": 3.712}, "sites": [["Ni", "2e", 0, 0.5, 0.5], ["Pt", "1a", 0, 0, 0], ["Sn", "1c", 0.5, 0.5, 0]], "relaxed_in": "r²SCAN", "starting_structure": "a calculated one from the Open Quantum Materials Database"}, "ground_state": {"method": "r²SCAN", "program": "our DFT code", "energy_above_hull_meV_per_atom": 41, "magnetic_order": "none"}, "run_times": {"this_property": ["Our DFT code, r²SCAN single point with Bader charges (4 atoms, 3,744 k-points): 26 s on 4 vCPUs (AMD EPYC)."]}}